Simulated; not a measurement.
{"formula": "As2S3O12", "space_group": "P2_1/c", "property": "electronic permittivity and Born charges", "method": {"name": "HSE06 perturbation theory, with the ions held, on the structure from r²SCAN+rVV10", "program": "dft", "known_error": "In our tests of HSE06 on 19 crystals without moments, the electronic permittivity was typically 2% from the measured one, and at worst 35% too low."}, "notes": ["The indices and the reflectance, at normal incidence, hold well below the gap and above the vibrations, and the polarisability is by Clausius and Mossotti's relation. A single permittivity is a mean over directions, and the single index and the reflectance follow from the mean electronic permittivity. The principal indices are listed lowest first, and the birefringence is their spread.", "Tensors have x along a and y in the plane of a and b, and a Born tensor is that of the atom at its site's listed position, with a row for each direction of the field. An element's sites are numbered in the structure's order.", "The structure's stability wasn't tested in HSE06.", "The remaining notes are on the crystal's structure and ground state.", "The gap in r²SCAN+rVV10 is typically 20 to 30% too narrow, by our tests."], "structure": {"cell": {"a": 9.371, "b": 5.201, "c": 19.01, "beta": 89.76}, "sites": [["As", "4e", 0.1251, 0.1803, 0.3686], ["As", "4e", 0.3718, 0.2517, 0.1288], ["S", "4e", 0.1424, 0.5805, 0.6842], ["S", "4e", 0.1969, 0.0501, 0.5139], ["S", "4e", 0.4209, 0.1448, 0.8489], ["O", "4e", -0.0004, 0.5552, 0.6424], ["O", "4e", 0.1081, 0.0531, 0.5761], ["O", "4e", 0.1417, 0.2371, 0.9635], ["O", "4e", 0.156, 0.6676, 0.2125], ["O", "4e", 0.1511, 0.1382, 0.2303], ["O", "4e", 0.2174, 0.6831, 0.9761], ["O", "4e", 0.2624, 0.0709, 0.8454], ["O", "4e", 0.253, 0.5414, 0.6241], ["O", "4e", 0.3449, 0.1633, 0.5359], ["O", "4e", 0.4282, 0.1001, 0.3789], ["O", "4e", 0.4912, 0.095, 0.7833], ["O", "4e", 0.4793, 0.5521, 0.4037]], "relaxed_in": "r²SCAN+rVV10", "starting_structure": "a measured one from the Crystallography Open Database"}, "values": {"electronic_permittivity": 2.77, "refractive_index": 1.66, "principal_refractive_indices": [1.618, 1.651, 1.72], "birefringence": 0.103, "reflectance_below_the_gap": 0.062, "electronic_polarisability_Å3_per_formula_unit": 20.5, "electronic_permittivity_tensor": [[2.94, 0, 0.06], [0, 2.62, 0], [0.06, 0, 2.74]], "born_charges_e": [{"site": "As1", "mean": 3.51, "tensor": [[4.03, 0.2, -0.04], [0.09, 2.46, -0.41], [-0.06, -0.4, 4.03]]}, {"site": "As2", "mean": 3.37, "tensor": [[3.73, 0.23, 0.33], [0.17, 3.56, -0.35], [0.19, -0.69, 2.82]]}, {"site": "S1", "mean": 3.88, "tensor": [[4.69, -0.08, -0.01], [-1.2, 3.33, 0.1], [0.21, -0.53, 3.62]]}, {"site": "S2", "mean": 3.56, "tensor": [[3.39, 0.07, 0.03], [0.73, 2.98, -0.24], [1.46, -0.48, 4.33]]}, {"site": "S3", "mean": 3.76, "tensor": [[4.7, -0.34, 0.85], [-0.99, 3.68, -0.21], [-0.5, -0.02, 2.91]]}, {"site": "O1", "mean": -1.75, "tensor": [[-3.0, 0.94, -0.95], [0.89, -1.2, 0.27], [-0.91, 0.37, -1.04]]}, {"site": "O2", "mean": -1.36, "tensor": [[-1.54, -0.18, 0.58], [-0.49, -0.86, 0.28], [0.31, 0.07, -1.69]]}, {"site": "O3", "mean": -1.69, "tensor": [[-0.84, -0.18, -0.45], [-0.09, -1.05, -0.53], [-0.76, -0.62, -3.2]]}, {"site": "O4", "mean": -1.17, "tensor": [[-1.04, 0.07, -0.03], [-0.05, -1.5, 0.23], [-0.05, 0.17, -0.97]]}, {"site": "O5", "mean": -1.47, "tensor": [[-1.03, -0.17, 0.01], [-0.19, -1.37, -0.55], [0.09, -0.78, -2.0]]}, {"site": "O6", "mean": -1.08, "tensor": [[-0.77, -0.06, -0.02], [-0.02, -1.25, 0.16], [-0.14, 0.17, -1.21]]}, {"site": "O7", "mean": -1.79, "tensor": [[-3.47, 0.57, 0.09], [0.59, -1.16, -0.15], [0.48, -0.29, -0.74]]}, {"site": "O8", "mean": -1.77, "tensor": [[-2.28, 1.13, 0.8], [1.09, -1.73, -0.29], [0.73, -0.28, -1.29]]}, {"site": "O9", "mean": -1.67, "tensor": [[-1.76, -0.53, -0.83], [-0.75, -0.97, -0.75], [-1.25, -0.62, -2.28]]}, {"site": "O10", "mean": -1.46, "tensor": [[-1.49, 0.39, -0.11], [0.34, -2.06, 0.37], [0.09, 0.28, -0.83]]}, {"site": "O11", "mean": -1.24, "tensor": [[-1.25, 0.3, 0.13], [0.33, -0.96, 0], [0.23, -0.01, -1.51]]}, {"site": "O12", "mean": -1.64, "tensor": [[-2.07, -1.53, -0.36], [-1.04, -1.9, -0.46], [-0.12, -0.39, -0.95]]}]}, "ground_state": {"method": "r²SCAN+rVV10", "program": "dft", "energy_above_hull_meV_per_atom": 0, "magnetic_order": "none"}, "run_times": {"this_property": ["HSE06 single point (68 atoms, 4 k-points): 61 s on 16 vCPUs (Intel Xeon).", "HSE06 DFPT permittivity and Born charges with their ground state (68 atoms, 4 k-points, further k-points of its own for the field's response): 5.4 min on 32 vCPUs (Intel Xeon).", "Together these used 3.2 vCPU-hours."]}}